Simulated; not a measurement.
{"formula": "Cs2RbSiF7", "space_group": "Cmmm", "property": "effective masses", "method": {"name": "r²SCAN without spin–orbit coupling or phonons, as the bare bands' conductivity masses, averaged over each edge's carriers at 300 K", "program": "The DFT code and BoltzTraP2 26.3.1", "known_error": "In our tests against HSE06 with spin–orbit coupling, r²SCAN's mean masses were 8% off for the electrons of 12 semiconductors and 13% off for the holes of nine, which were mostly too light."}, "notes": ["A carrier's mass is the harmonic mean over directions.", "The distance to the next band is the least at one k-point, among the states within 0.1 eV of the edge.", "Values are capped at 50 mₑ. A heavier mass is only rough, and the interpolation's noise can make it far too light.", "The remaining notes are on the crystal's structure and ground state.", "The gap of a halide in r²SCAN is typically 25 to 35% too narrow, by our tests."], "structure": {"cell": {"a": 11.428, "b": 11.654, "c": 6.024}, "sites": [["Cs", "4e", 0.25, 0.25, 0], ["Cs", "4j", 0, 0.1936, 0.5], ["Rb", "4h", 0.3062, 0, 0.5], ["Si", "2a", 0, 0, 0], ["Si", "2b", 0.5, 0, 0], ["F", "4f", 0.25, 0.25, 0.5], ["F", "4g", 0.3518, 0, 0], ["F", "4i", 0, 0.1452, 0], ["F", "8n", 0, 0.3977, 0.2012], ["F", "8o", 0.1053, 0, 0.2001]], "relaxed_in": "r²SCAN", "starting_structure": "a calculated one from the Materials Project"}, "values": {"electron_mass_mₑ": 0.48, "electron_masses_by_direction_mₑ": {"along b": 0.46, "along a": 0.48, "along c": 0.5}, "electron_density_of_states_mass_mₑ": 0.47, "effective_density_of_conduction_states_at_300_K_per_cm3": 8.1e+18, "conduction_bottom_at": "Γ", "distance_to_the_next_conduction_band_eV": 0.9, "hole_mass_mₑ": 2.5, "hole_masses_by_direction_mₑ": {"along a": 0.86, "along c": 37, "along b": "over 50"}, "hole_density_of_states_mass_mₑ": 11, "effective_density_of_valence_states_at_300_K_per_cm3": 8.9e+20, "valence_top_at": "Γ", "distance_to_the_next_valence_band_eV": 0.01}, "ground_state": {"method": "r²SCAN", "program": "dft", "energy_above_hull_meV_per_atom": 5, "magnetic_order": "none"}, "notes_on_the_results": {"notes": ["Holes, whose edge lies at Γ: 0.86 mₑ along a, 37.3 along c and 330 along b, with a harmonic mean of 2.51. Their density-of-states mass, with all bands and valleys, is 10.8 mₑ. At the edge's own wavevector, the next band lies 0.10 eV lower. Among the states within 0.1 eV of the edge, that vertical distance falls to about 0.01 eV."]}, "run_times": {"this_property": ["r²SCAN single point with band energies, 6 runs (22 atoms, 24 k-points): from 6 s (bands at 33 k-points) to 24 s (bands at 320 k-points) on 16 vCPUs, summing to 94 s.", "BoltzTraP2, band interpolation and Boltzmann transport (22 atoms, 7 bands, 500 irreducible k-points): 12 s on 4 vCPUs (AMD EPYC).", "Together these used 26 vCPU-minutes."]}}